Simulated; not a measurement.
{"property": "energy of a planar fault", "host": "SiC", "host_structure": "4H", "fault": "single Shockley stacking fault (3,1) on (0 0 0 1)", "condition": "−3% of normal strain", "series": ["The single Shockley stacking fault (3,1) on (0 0 0 1) in 4H-SiC, by normal strain"], "definition": "The energy is the excess over the perfect crystal, for each unit of the fault's area. The fault's numbers are Zhdanov's, counted towards the Si face. The strain lies along the normal, with the plane's lattice held. Every functional's energy is at r²SCAN's constant normal stress, and counts the work done against that, which is most of the strain's effect, so their agreement on it says little.", "method": "r²SCAN, with plane waves and PAW, in a periodic cell of 40 atoms with no vacuum, and one fault in its 49 Å. The stacking defines the structure, so none was searched for. The atoms and the cell relaxed along the normal, keeping the threefold symmetry. The plane waves faded out smoothly about a cutoff of 390 eV, with Gaussian smearing of 0.01 eV, and energies are taken to zero width. It was relaxed on 9×9×1 k-points, and its energy is on 15×15×1. The DFT code's search for lower electronic states ran on each final structure, and included magnetic ones. HSE06, PBEsol and LDA repeated it as single points on r²SCAN's structures, at 390, 390 and 390 eV. The structures were scaled by 1.000 for PBEsol and 0.994 for LDA, which brings the pure host to that functional's own volume. HSE06 took the coarser mesh, and its energies add r²SCAN's change from that to the finer one. TASK gave band edges alone. There is no spin–orbit coupling, and no vibration or temperature. Neighbours are listed out to 2.30 Å, or to 1.22 times the nearest one's distance if that is more.", "known_errors": "Against measured intrinsic, I2 and single Shockley faults in 20 semiconductors, the median error was 10% (6 mJ/m²) in r²SCAN, 11% in HSE06, 18% in PBEsol and 29% in LDA. r²SCAN missed by a factor of 1.7 to 4.6 in ZnO, where it was low, and in GaN, InN, BeO, ZnS and ZnSe, where it was high. Other stackings' energies weren't checked. Cells half as long again moved 14 faults' energies by 1.2 mJ/m² (0.5%) on average, and at most by 9 (2.5%). The effect of strain or of carriers hasn't been checked against measurements.", "fault_energy_mJ_per_m2": {"r2SCAN": 18.0, "HSE06": 17.8, "PBEsol": 21.0, "LDA": 21.4}, "agreement": "The methods agree on the sign. They span 3.6, or 18% of their mean size.", "band_edges": {"about": "These are one-electron levels of the repeated cell, with no exciton. Each shift is from the perfect crystal's edge, aligned by the atoms' potentials midway between faults, and a narrowing over the gap means that the bands overlap. r²SCAN looked for the edges at the crystal's valleys and along lines of the plane's zone, and the other functionals took its best k-points, which are in the cell's first two reciprocal vectors. A share is a level's within 8 Å of a fault's middle, where 30% of the atoms lie. A level that the fault binds weakly or repels depends on the faults' spacing, and on the field that their steps of potential leave between them. A shift away from the gap comes from the repetition, and a lone fault has none. Against 12 measured falls of an exciton's energy at stacking faults, HSE06's narrowing had a median error of 23% (0.03 eV). It was within 15% for six of seven faults in 4H-SiC and 78% too large for the (4,1) fault, and 31 to 52% too small in GaN, ZnO and GaAs. Other boundaries' levels weren't checked. Cells half as long again moved five narrowings by 0.02 eV (14%) on average, and more than doubled 3C-SiC's, which is polar.", "HSE06": {"perfect_gap_eV": 3.009, "narrowing_eV": 0.282, "last_filled_level": {"shift_eV": -0.008, "share_near_a_fault": 0.27, "k_in_the_plane": [0.0, 0.0]}, "first_empty_level": {"shift_eV": -0.29, "share_near_a_fault": 0.97, "k_in_the_plane": [0.5, 0.0]}}, "r2SCAN": {"perfect_gap_eV": 2.477, "narrowing_eV": 0.279, "last_filled_level": {"shift_eV": -0.008, "share_near_a_fault": 0.27, "k_in_the_plane": [0.0, 0.0]}, "first_empty_level": {"shift_eV": -0.287, "share_near_a_fault": 0.96, "k_in_the_plane": [0.5, 0.0]}}, "TASK": {"perfect_gap_eV": 2.872, "narrowing_eV": 0.354, "last_filled_level": {"shift_eV": -0.009, "share_near_a_fault": 0.27, "k_in_the_plane": [0.0, 0.0]}, "first_empty_level": {"shift_eV": -0.363, "share_near_a_fault": 0.97, "k_in_the_plane": [0.5, 0.0]}}, "agreement_on_the_narrowing": "The methods agree on the sign. They span 0.075, or 25% of their mean size."}, "rise_in_an_electron's_potential_energy_across_the_fault_towards_the_cation_face_eV": {"r2SCAN": -0.008, "HSE06": -0.008, "PBEsol": -0.007, "LDA": -0.007}, "at_the_fault_r2SCAN": {"energy_for_each_cell_of_the_plane_meV": 9.2, "area_of_that_cell_ang2": 8.2, "on_the_coarser_mesh_mJ_per_m2": 18.0, "expansion_along_the_normal_ang": 0.003, "layers_by_cubic_or_hexagonal_stacking": "hchchchchcchhchchchc", "nearest_inequivalent_atoms": [{"element": "C", "height_ang": -3.96, "stacking": "hexagonal", "neighbours_ang": "1 Si at 1.855, 3 Si at 1.871", "bader_charge_e": -2.92}, {"element": "Si", "height_ang": -3.37, "stacking": "cubic", "neighbours_ang": "1 C at 1.850, 3 C at 1.871", "bader_charge_e": 2.93}, {"element": "C", "height_ang": -1.52, "stacking": "cubic", "neighbours_ang": "1 Si at 1.850, 3 Si at 1.872", "bader_charge_e": -2.92}, {"element": "Si", "height_ang": -0.93, "stacking": "cubic", "neighbours_ang": "1 C at 1.850, 3 C at 1.872", "bader_charge_e": 2.92}, {"element": "C", "height_ang": 0.92, "stacking": "cubic", "neighbours_ang": "1 Si at 1.850, 3 Si at 1.874", "bader_charge_e": -2.92}, {"element": "Si", "height_ang": 1.51, "stacking": "hexagonal", "neighbours_ang": "1 C at 1.854, 3 C at 1.874", "bader_charge_e": 2.92}, {"element": "C", "height_ang": 3.37, "stacking": "hexagonal", "neighbours_ang": "1 Si at 1.854, 3 Si at 1.874", "bader_charge_e": -2.93}, {"element": "Si", "height_ang": 3.96, "stacking": "hexagonal", "neighbours_ang": "1 C at 1.854, 3 C at 1.874", "bader_charge_e": 2.93}]}, "perfect_crystal_r2SCAN": {"space_group": "P6_3mc (186)", "unstrained_cell_to_which_the_indices_refer": {"a_ang": 3.078, "b_ang": 3.078, "c_ang": 10.076, "alpha": 90.0, "beta": 90.0, "gamma": 120.0}, "bulk_modulus_at_fixed_shape_and_sites_GPa": 227, "unstrained_gap_eV": 2.61, "stress_xx_yy_zz_GPa_tension_positive": [-1.9, -1.9, -18.3], "atoms": [{"element": "C", "neighbours_ang": "1 Si at 1.855, 3 Si at 1.871", "bader_charge_e": -2.92}, {"element": "Si", "neighbours_ang": "1 C at 1.850, 3 C at 1.871", "bader_charge_e": 2.93}, {"element": "Si", "neighbours_ang": "1 C at 1.855, 3 C at 1.874", "bader_charge_e": 2.92}]}, "structure_r2SCAN": {"space_group": "R3m (160)", "cell_ang": [[3.078, 0.0, 0.0], [1.539, 2.665, 0.0], [-1.539, -0.888, 48.874]], "atoms_ang": ["Si 0.000 0.000 0.001", "C 0.000 0.000 1.855", "Si 1.539 0.888 2.442", "C 1.539 0.888 4.291", "Si 3.078 1.777 4.888", "C 3.078 1.777 6.742", "Si 1.539 0.888 7.329", "C 1.539 0.888 9.178", "Si 0.000 0.000 9.775", "C 0.000 0.000 11.630", "Si 1.539 0.888 12.216", "C 1.539 0.888 14.065", "Si 3.078 1.777 14.662", "C 3.078 1.777 16.517", "Si 1.539 0.888 17.103", "C 1.539 0.888 18.953", "Si 0.000 0.000 19.549", "C 0.000 0.000 21.404", "Si 1.539 0.888 21.991", "C 1.539 0.888 23.841", "Si 3.078 1.777 24.431", "C 3.078 1.777 26.281", "Si 0.000 0.000 26.877", "C 0.000 0.000 28.731", "Si 3.078 1.777 29.325", "C 3.078 1.777 31.179", "Si 0.000 0.000 31.767", "C 0.000 0.000 33.616", "Si 1.539 0.888 34.213", "C 1.539 0.888 36.067", "Si 0.000 0.000 36.654", "C 0.000 0.000 38.503", "Si 3.078 1.777 39.100", "C 3.078 1.777 40.954", "Si 0.000 0.000 41.541", "C 0.000 0.000 43.390", "Si 1.539 0.888 43.987", "C 1.539 0.888 45.842", "Si 0.000 0.000 46.428", "C 0.000 0.000 48.278"]}, "run_times": ["r²SCAN relaxation of the perfect crystal, in the DFT code (8 atoms): 12 s on 8 vCPUs (AMD EPYC).", "r²SCAN relaxation of a fault, with single points of it and of the perfect crystal, in the DFT code (40 atoms): 84 s on 16 vCPUs (AMD EPYC).", "HSE06 single points on r²SCAN's structures, in the DFT code (40 atoms): 19 s on one H100.", "PBEsol search for the perfect crystal's volume, in the DFT code (8 atoms): 4 s on 8 vCPUs (AMD EPYC).", "PBEsol single points on r²SCAN's structures, in the DFT code (40 atoms): 36 s on 16 vCPUs (AMD EPYC).", "LDA search for the perfect crystal's volume, in the DFT code (8 atoms): 5 s on 8 vCPUs (AMD EPYC).", "LDA single points on r²SCAN's structures, in the DFT code (40 atoms): 35 s on 16 vCPUs (AMD EPYC).", "TASK single points on r²SCAN's structures, in the DFT code (40 atoms): 77 s on 16 vCPUs (AMD EPYC)."]}